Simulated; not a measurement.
{"formula": "Nd2HgO4", "space_group": "C2/m", "property": "effective masses", "method": {"name": "r²SCAN without spin–orbit coupling or phonons, as the bare bands' conductivity masses, averaged over each edge's carriers at 300 K", "program": "Our DFT code and BoltzTraP2 26.3.1"}, "notes": ["A carrier's mass is the harmonic mean over directions.", "The distance to the next band is the least at one k-point, among the states within 0.1 eV of the edge.", "Real 4f levels, which are left out, can lie within the gap, and then take the place of a band edge.", "Coordinates of k are in the reciprocal axes of the conventional cell.", "The remaining notes are on the crystal's structure and ground state.", "Nd is calculated as trivalent, with its 4f electrons held in the core, so their moment and levels are left out. Its PAW file is pslibrary's, regenerated with an added f projector that was set by agreement with VASP.", "The gap in r²SCAN is usually too narrow, but the 4f levels that are left out, above all Pr's and Tb's, can really lie inside a wide gap, and make the real one narrower still.", "The ground state's values with spin–orbit coupling are our DFT code's without it, plus the changes that VASP finds in r²SCAN, since our DFT code can't add it with our PAW files that hold 4f electrons in the core."], "caution": "Some of these results are doubtful; see the notes after them.", "values": {"electron_mass_mₑ": 1.2, "electron_masses_by_direction_mₑ": {"at 16° from a": 0.79, "along b": 1.2, "at 16° from the normal to the ab plane": 3.1}, "electron_density_of_states_mass_mₑ": 1.3, "effective_density_of_conduction_states_at_300_K_per_cm3": 3.9e+19, "conduction_bottom_at": "Γ", "distance_to_the_next_conduction_band_eV": 1.38, "hole_mass_mₑ": 4.6, "hole_masses_by_direction_mₑ": {"at 3° from a": 2.9, "along b": 4.9, "at 3° from the normal to the ab plane": 9.5}, "hole_density_of_states_mass_mₑ": 9.6, "effective_density_of_valence_states_at_300_K_per_cm3": 7.5e+20, "valence_top_at": "near k = (1, 0.37, 0)", "distance_to_the_next_valence_band_eV": 0.06}, "structure": {"cell": {"a": 13.905, "b": 3.819, "c": 10.279, "beta": 121.03}, "sites": [["Nd", "4i", 0.1198, 0, 0.4588], ["Nd", "4i", 0.3406, 0, 0.2007], ["Hg", "4i", 0.3852, 0, 0.8388], ["O", "4i", 0.0805, 0, 0.6541], ["O", "4i", 0.2706, 0, 0.3883], ["O", "4i", 0.2974, 0, 0.9417], ["O", "4i", 0.4632, 0, 0.7231]], "relaxed_in": "r²SCAN", "starting_structure": "a calculated one from the Materials Project"}, "ground_state": {"method": "r²SCAN", "program": "our DFT code", "energy_above_hull_meV_per_atom": 0, "magnetic_order_without_4f_moments": "none"}, "notes_on_the_results": {"on_the_method": {"known_error": "We have no test on bands as narrow as its holes', whose masses depend strongly on the functional, and whose real carriers often hop as small polarons."}}, "run_times": {"this_property": ["Our DFT code, r²SCAN single point with band energies, 5 runs (14 atoms, 48 k-points): from 8 s (bands at 67 k-points) to 21 s (bands at 320 k-points) on 16 vCPUs (AMD EPYC), summing to 72 s.", "Our DFT code, r²SCAN single point with band energies (14 atoms, 48 k-points, bands at 1 k-point): 11 s on 4 vCPUs (AMD EPYC).", "BoltzTraP2, band interpolation and Boltzmann transport (14 atoms, 7 bands, 584 irreducible k-points): 7 s on 4 vCPUs (AMD EPYC).", "Together these used 20 vCPU-minutes."]}}